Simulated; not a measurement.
{"formula": "Sr2Ca6P", "space_group": "Fm-3m", "property": "relaxed structure and formation energy", "method": {"name": "r²SCAN", "program": "dft", "known_error": "On alloys and other crystals with few anions or none in our tests, it missed measured formation enthalpies by 0.05 eV per atom and volumes by 1.5% on average. Its competing phases and elements may have used any of our builds. Put on one zero, their energies agreed within 0.13 meV per atom in nine of ten, but about one magnetic run in fifty ended in another state."}, "notes": ["A learned potential took the relaxation's first steps, and DFT finished it. No distortion of lower symmetry was looked for, except any that an order of spins or orbitals brings, so the crystal may be unstable against one.", "The hull is built from a list of measured and predicted phases of these elements, in the same method. Most of those were relaxed by a learned potential and then loosely by DFT, which in a few left the potential's cell as it was.", "The states at the Fermi level are averaged over about 0.1 eV.", "The formation energy is relative to fcc Sr (ferromagnetic in r²SCAN, unlike the real metal; the moments lower that metal by about 8 meV per Sr atom), fcc Ca and black P (measured enthalpies usually start from red P or else from white P, which lies higher).", "Our list of phases has no other structure of this formula, so none was compared."], "caution": "Some of these results are doubtful; see the notes after them.", "values": {"formation_energy_eV_per_atom": -0.308, "energy_above_hull_meV_per_atom": 71, "cohesive_energy_eV_per_atom": 2.47, "band_gap_eV": 0.0, "states_at_fermi_level_per_eV_per_atom": 0.69, "unenhanced_sommerfeld_coefficient_mJ_per_K2_per_mol_of_atoms": 1.62, "density_g_per_cm3": 1.97, "volume_Å3_per_atom": 41.88, "magnetic_order": "ferromagnetic", "kind_of_order_is_decided_in_this_method": true, "net_moment_μB_per_formula_unit": 1.21, "dimensions_of_bonding": 3, "is_polar": false, "nearest_neighbours_Å": {"Ca–P": 2.88, "Sr–Ca": 4.05}, "neighbours": {"Sr": "12 Ca at 4.05 Å [cuboctahedron]", "Ca": "1 P at 2.88 Å, 8 Ca (4 at 4.04 and 4 at 4.07 Å) and 4 Sr at 4.05 Å", "P": "6 Ca at 2.88 Å [PCa₆ octahedron]"}, "lowest_mixture_of_other_formulas": [{"formula": "Ca", "share_of_atoms": 0.37}, {"formula": "Sr2Ca", "space_group": "P-3m1", "share_of_atoms": 0.333, "formation_energy_eV_per_atom": -0.01, "structure_is_from": "our own calculations"}, {"formula": "Ca5P3", "space_group": "P6_3/mcm", "share_of_atoms": 0.296, "formation_energy_eV_per_atom": -1.267, "structure_is_by_analogy": true}], "energy_above_that_mixture_meV_per_atom": 71}, "structure": {"cell": {"a": 11.466}, "sites": [["Sr", "8c", 0.25, 0.25, 0.25], ["Ca", "24e", 0.2509, 0, 0], ["P", "4a", 0, 0, 0]], "relaxed_in": "r²SCAN", "before_relaxation": {"source": "a calculated one from the Alexandria database", "space_group": "Fm-3m", "cell": {"a": 11.422}, "sites": [["Sr", "8c", 0.25, 0.25, 0.25], ["Ca", "24e", 0.2508, 0, 0], ["P", "4a", 0, 0, 0]]}}, "notes_on_the_results": {"notes": ["DFT often gives a metal weak moments that the real one lacks, so this one's may not be real."]}, "run_times": {"relaxation_and_ground_state": ["The learned potential PET-MAD, first guess at the structure, which DFT may not use (9 atoms): 15 s on 4 vCPUs (AMD EPYC).", "r²SCAN single point, 6 runs (9 atoms): from 7 s (5×5×5 k-mesh, light settings) to 21 s (5×5×5 k-mesh, spin-polarised, light settings) on 4 vCPUs (AMD EPYC), summing to 95 s.", "r²SCAN single point (18 atoms, 54 k-points, spin-polarised, light settings): 15 s on 16 vCPUs (AMD EPYC).", "r²SCAN relaxation, 3 runs (9 atoms): from 6 s (6×6×6 k-mesh, 2 steps) to 18 s (5×5×5 k-mesh, spin-polarised, 4 steps) on 16 vCPUs (AMD EPYC), summing to 40 s.", "r²SCAN relaxation (9 atoms, 5×5×5 k-mesh, 4 steps): 15 s on 4 vCPUs (AMD EPYC).", "r²SCAN single point with band energies (9 atoms, 6×6×6 k-mesh, bands at 29 k-points, spin-polarised): 18 s on 16 vCPUs (AMD EPYC).", "Together these used 28 vCPU-minutes."]}}